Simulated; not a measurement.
{"formula": "Cm2CF2", "space_group": "P-3m1", "property": "band gap", "method": {"name": "HSE06, without phonons or spin–orbit coupling, but for the values that name the coupling", "program": "dft", "known_error": "We have no test on such magnets, and in our tests on four magnetic dioxides of actinides HSE06 missed the measured gap by 0.3 eV on average."}, "notes": ["Whether the gap is direct is judged in the zone of the magnetic cell, which is twice as large as the crystal's primitive cell and folds its bands.", "That is with the moments along c, and is only an estimate, since a magnet's band edges may be other states in the two methods.", "The remaining notes are on the crystal's structure and ground state.", "Nearly all the compounds of Cm from which the hull is built are copies of like elements' compounds, so a missing competing phase is likelier than usual.", "r²SCAN can choose the wrong magnetic order, or give one to a crystal that really has none."], "values": {"band_gap_eV": 1.69, "gap_type": "indirect", "least_direct_gap_eV": 1.75, "band_gap_with_spin_orbit_eV": 1.57}, "structure": {"cell": {"a": 3.788, "c": 6.557}, "sites": [["Cm", "2d", "1/3", "2/3", 0.2129], ["C", "1a", 0, 0, 0], ["F", "2d", "1/3", "2/3", 0.6116]], "relaxed_in": "r²SCAN", "starting_structure": "a guess, made by putting other elements into another crystal's structure, with its cell estimated from like compounds, by learned potentials and a fit to DFT's volumes"}, "ground_state": {"method": "r²SCAN", "program": "dft", "energy_above_hull_meV_per_atom": 0, "band_gap_eV": 1.17, "band_gap_with_spin_orbit_eV": 1.05, "magnetic_order": "antiferromagnetic"}, "notes_on_the_results": {"notes": ["The gap with spin–orbit coupling is HSE06's, less the 0.12 eV that the coupling takes from the gap in r²SCAN on this structure."]}, "run_times": {"this_property": ["HSE06 single point with band energies (10 atoms, 48 k-points, bands at 7 k-points, spin-polarised): 3.6 min on 16 vCPUs (Intel Xeon)."]}}